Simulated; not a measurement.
{"formula": "VCrNiIr", "space_group": "Pmmm", "property": "Bader charges", "method": {"name": "r²SCAN, with Bader's analysis of the density", "program": "our DFT code", "known_error": "In our tests on over 100 crystals, our DFT code's and VASP's mean charges of an element differed by 0.01 e in the median, and by about 0.3 e at most, in perchlorates, where our DFT code's match a calculation with all the electrons."}, "notes": ["A Bader charge is not an oxidation state: in a salt it's usually smaller, and in an alloy it also counts how the atoms share the space.", "Our own script averages the atoms' charges, and gives any maximum of the density on a bond between two like atoms of a non-metal or metalloid to those atoms.", "Electrons between the atoms, as in an electride, count as an atom's unless the density has a maximum there.", "The values leave out spin–orbit coupling.", "The remaining notes are on the crystal's structure and ground state.", "r²SCAN puts the magnetic metals Cr, Fe and Co too low in energy beside many of their compounds, so one that has been made can seem unstable, most of all where that element is among its competing phases.", "r²SCAN can give a metal moments that are too large, or that the real one lacks, and can choose the wrong order."], "values": {"mean_charges_e": {"V": 1.08, "Cr": 0.7, "Ni": -0.41, "Ir": -1.37}, "mean_basin_volumes_Å3": {"V": 9.4, "Cr": 10.2, "Ni": 12.0, "Ir": 18.8}}, "structure": {"cell": {"a": 3.636, "b": 3.749, "c": 3.699}, "sites": [["V", "1a", 0, 0, 0], ["Cr", "1f", 0.5, 0.5, 0], ["Ni", "1g", 0, 0.5, 0.5], ["Ir", "1d", 0.5, 0, 0.5]], "relaxed_in": "r²SCAN", "starting_structure": "a calculated one from the Alexandria database"}, "ground_state": {"method": "r²SCAN", "program": "our DFT code", "energy_above_hull_meV_per_atom": 57, "magnetic_order": "ferrimagnetic"}, "run_times": {"this_property": ["Our DFT code, r²SCAN single point with Bader charges (4 atoms, 4,056 k-points, spin-polarised): 59 s on 16 vCPUs (AMD EPYC)."]}}